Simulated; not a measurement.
{"formula": "Ba4BiAsO", "space_group": "I4mm", "property": "band gap under pressure", "method": {"name": "r²SCAN+rVV10, from cells of slightly less and more volume with the shape and atoms relaxed, at 0 K", "program": "dft", "known_error": "In our tests of r²SCAN on nine mostly stiff crystals without moments, the gap's dE/d ln V was on average 1.0 eV from the measured one and its dE/dP 7 meV per GPa, though a soft crystal's error per GPa can be many times that."}, "notes": ["The remaining notes are on the crystal's structure and ground state.", "The ground state's two gaps alone don't show whether spin–orbit coupling has inverted the bands.", "Without spin–orbit coupling, the gap in r²SCAN+rVV10 of a compound of Pb, Bi or Po can be far wider than the real one, as it is in PbTe and Bi₂Te₃.", "With spin–orbit coupling a gap in r²SCAN+rVV10 is usually too narrow, unless the bands are inverted, so it needn't be nearer the real one than the gap without."], "caution": "Some of these results are doubtful; see the notes after them.", "values": {"gap_slope_with_pressure_meV_per_GPa": -42.7, "gap_slope_with_log_volume_eV": 1.6, "least_direct_gap_slope_with_log_volume_eV": 1.6, "hydrostatic_bulk_modulus_GPa": 37.4}, "structure": {"cell": {"a": 5.169, "c": 18.385}, "sites": [["Ba", "2a", 0, 0, 0], ["Ba", "2a", 0, 0, 0.3566], ["Ba", "4b", 0, 0.5, 0.1608], ["Bi", "2a", 0, 0, 0.8048], ["As", "2a", 0, 0, 0.5341], ["O", "2a", 0, 0, 0.1395]], "relaxed_in": "r²SCAN+rVV10", "starting_structure": "a calculated one, made by putting other elements into a structure from the Materials Project or the Crystallography Open Database and relaxing it with the learned potential PET-OMat"}, "ground_state": {"method": "r²SCAN+rVV10", "program": "dft", "energy_above_hull_meV_per_atom": 0, "band_gap_eV": 0.87, "band_gap_with_spin_orbit_eV": 0.5, "magnetic_order": "none"}, "notes_on_the_results": {"notes": ["With 2% less and more volume (steps of 0.02 in ln V), and the shape and atoms relaxed, the pressure changes by +0.78 and −0.71 GPa, which is a bulk modulus of 37.4 GPa. Each 1% of volume changes a by 0.32% and c by 0.36%.", "The r²SCAN+rVV10 gap changes by −33 meV when squeezed and by +31 meV when stretched, so dE/d ln V is 1.60 eV and dE/dP is −42.7 meV per GPa.", "The gap stays direct, so the least direct gap has nearly the same slope.", "Spin–orbit coupling may invert the bands, and these values, which leave it out, could then be far off."]}, "run_times": {"this_property": ["r²SCAN+rVV10 relaxation in a fixed cell, 5 runs (7 atoms, 147 k-points): from 8 s (1 step) to 15 s (5 steps) on 16 vCPUs (AMD EPYC), summing to 52 s.", "r²SCAN+rVV10 single point with band energies, 3 runs (7 atoms, 100 k-points, bands at 18 k-points): 12 to 18 s each on 4 vCPUs (AMD EPYC), summing to 43 s.", "Together these used 17 vCPU-minutes."]}}